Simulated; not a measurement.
{"formula": "KMo3O9", "space_group": "C2/m", "property": "band gap", "method": {"name": "HSE06, without phonons or spin–orbit coupling", "program": "dft", "known_error": "We have no test on such magnets, and in our tests on 44 magnetic insulators of 3d metals HSE06 missed the measured gap by 0.7 eV on average."}, "notes": ["Coordinates of k are in the reciprocal axes of the conventional cell.", "The remaining notes are on the crystal's structure and ground state.", "r²SCAN+U can choose the wrong magnetic order, or give one to a crystal that really has none."], "caution": "Some of these results are doubtful; see the notes after them.", "structure": {"cell": {"a": 14.634, "b": 7.666, "c": 6.409, "beta": 92.4}, "sites": [["K", "4i", 0.1909, 0, 0.8391], ["Mo", "4i", 0.3768, 0, 0.3616], ["Mo", "8j", 0.0604, 0.2399, 0.2665], ["O", "4g", 0, 0.2442, 0], ["O", "4i", 0.0374, 0, 0.2942], ["O", "4i", 0.2763, 0, 0.4856], ["O", "4i", 0.3481, 0, 0.102], ["O", "4i", 0.4609, 0, 0.6943], ["O", "8j", 0.0826, 0.2634, 0.5861], ["O", "8j", 0.1702, 0.2348, 0.1993]], "relaxed_in": "r²SCAN+U (U = 2.7 eV on Mo)", "starting_structure": "a measured one from the Crystallography Open Database"}, "values": {"band_gap_eV": 1.1, "gap_type": "indirect, but nearly direct", "valence_top_at": "zone-boundary point k = (0.5, 0.5, 0)", "conduction_bottom_at": "zone-boundary point k = (0.5, 0.5, −0.5)", "least_direct_gap_eV": 1.12, "least_direct_gap_at": "zone-boundary point k = (0.5, 0.5, 0)"}, "ground_state": {"method": "r²SCAN+U", "program": "dft", "energy_above_hull_meV_per_atom": 20, "band_gap_eV": 0.84, "magnetic_order": "antiferromagnetic"}, "notes_on_the_results": {"notes": ["HSE06 can hold up moments and open a false gap in a compound of a 4d or 5d metal that is really a metal, as many ruthenates and molybdates are."]}, "run_times": {"this_property": ["HSE06 single point with band energies (26 atoms, 30 k-points, bands at 5 k-points, spin-polarised): 3.0 min on 16 vCPUs (AMD EPYC).", "PBEsol+U single point (26 atoms, 9 k-points, spin-polarised): 10 s on 4 vCPUs (AMD EPYC).", "HSE06 single point (26 atoms, 30 k-points, spin-polarised): 5.4 min on 16 vCPUs (AMD EPYC).", "Together these used 2.3 vCPU-hours."]}}